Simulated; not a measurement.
{"material": "Cr on H-terminated diamond(001)", "family": "contacts to diamond", "design": {"semiconductor": "diamond", "face": "(001)", "contact": "Cr", "termination": "H"}, "name": "Cr on H-terminated diamond(001)", "semiconductor": "diamond", "semiconductor_face": "(001)", "contact": "Cr", "contact_structure": "bcc", "contact_space_group": "Im-3m", "spin": "none, so any magnetic order is left out", "terminating_element": "H", "segregated_element": null, "method": "Periodic cells of alternating semiconductor and contact, each with two interfaces and its own orientation of the contact, which takes the strain. The learned potential PET-MAD chose each cell's endings and arrangement. Our DFT code then relaxed all but the semiconductor's middle in r²SCAN (PAW, 480 eV). A barrier joins r²SCAN's Fermi level to the bulk's HSE06 band edges through the electrostatic potential in that middle, with spin–orbit coupling in the valence edge. It and the interface energy are means of the cell's two interfaces. The interface energy is against the bulk semiconductor and the strained contact, whose strain energy is the learned potential's, at the chemical potentials given, which are in the middle of any range that is left free, and against the pure element for any added atoms. That with no reservoir has each cell at the potentials that favour it least, of those that the two crystals allow. A relaxation has settled once its forces are under 0.12 eV/Å and the next step promises under 0.03 eV, or once they are under 0.35 eV/Å and two steps have gained under 0.03 eV.", "check_against_measurements": {"summary": "This method failed its comparison with measurements on such contacts. Against published hole barriers of 38 contacts on bare or terminated diamond, it was 0.62 eV off (root mean square), and 0.31 eV too high on average. The difference between two contacts or terminations was 0.66 eV off, which ties with the 0.67 eV of predicting none. Compounds and interface energies are unchecked. That comparison came before terminated faces were made to keep their order, and a rerun of most of those cases was no better. The calculated gap is 5.30 eV, against a measured 5.47 (as quoted by Baumann and Nemanich, Journal of Applied Physics 83, 2072, 1998). So these values are this method's, and aren't known to be a real contact's.", "properties": {}}, "notes": ["every interface is clean and at 0 K; the search lets the outer 3 to 4 Å of each crystal mix, which for a reactive metal can take up most or all of the contact, as that may be only 11 Å thick", "the search is short and can miss the lowest arrangement, and the barriers have no image lowering or band bending", "the k-mesh is shifted to leave out the zone's centre, so states at a band's very edge aren't sampled; a negative barrier means that the Fermi level lies in the band, and its size is rough", "VASP supplied the band edges' small steps from the k-mesh to the true extrema, and the spin–orbit shift", "each face has one terminating atom for each of its outer atoms, and the search favoured arrangements that keep that layer on it under the contact"], "caution": "Some of these results are doubtful; see the notes after them.", "electron_barrier_eV": 4.63, "hole_barrier_eV": 0.67, "hse06_band_gap_eV": 5.3, "interface_energy_J_per_m2": 3.76, "interface_energy_with_no_reservoir_J_per_m2": 3.76, "values_are": "means over the cells", "cells_without_a_result": 0, "barrier_standard_error_eV": 0.27, "barrier_standard_error_is": "from these cells' scatter", "chemical_potentials_against_the_elements_eV": {"C": 0.0, "Cr": 0.0}, "cells": [{"contact_face": "(110)", "contact_strains_percent": [2.8, -3.1], "area_angstrom2": 50.7, "formula": "C184H16Cr63", "electron_barrier_eV": 4.9, "hole_barrier_eV": 0.4, "interface_energy_J_per_m2": 3.68, "k_mesh": [4, 4, 1], "largest_force_eV_per_angstrom": 0.101, "relaxation_settled": true, "thickest_mixed_layer_angstrom": 0.0, "contact_atoms": 63, "contact_atoms_over_3.6_angstrom_from_the_semiconductors": 63, "structure_from_the_learned_potential": {"lattice_angstrom": [[5.035, 5.035, 0.0], [-5.035, 5.035, 0.0], [0.189, 1.478, 38.974]], "species": ["Cr", "Cr", "Cr", "Cr", "Cr", "Cr", "Cr", "Cr", "Cr", "Cr", "Cr", "Cr", "Cr", "Cr", "Cr", "Cr", "Cr", "Cr", "H", "H", "H", "H", "H", "H", "H", "H", "C", "C", "C", "C", "C", "C", "C", "C", "C", "C", "C", "C", "C", "C", "C", "C", "C", "C", "C", "C", "C", "C", "C", "C", "C", "C", "C", "C", "C", "C", "C", "C", "C", "C", "C", "C", "C", "C", "C", "C", "C", "C", "C", "C", "C", "C", "C", "C", "C", "C", "C", "C", "C", "C", "C", "C", "C", "C", "C", "C", "C", "C", "C", "C", "C", "C", "C", "C", "C", "C", "C", "C", "C", "C", "C", "C", "C", "C", "C", "C", "C", "C", "C", "C", "C", "C", "C", "C", "C", "C", "C", "C", "C", "C", "C", "C", "C", "C", "C", "C", "C", "C", "C", "C", "C", "C", "C", "C", "C", "C", "C", "C", "C", "C", "C", "C", "C", "C", "C", "C", "C", "C", "C", "C", "C", "C", "C", "C", "C", "C", "C", "C", "C", "C", "C", "C", "C", "C", "C", "C", "C", "C", "C", "C", "C", "C", "C", "C", "C", "C", "C", "C", "C", "C", "C", "C", "C", "C", "C", "C", "C", "C", "C", "C", "C", "C", "C", "C", "C", "C", "C", "C", "C", "C", "C", "C", "C", "C", "C", "C", "C", "C", "C", "C", "H", "H", "H", "H", "H", "H", "H", "H", "Cr", "Cr", "Cr", "Cr", "Cr", "Cr", "Cr", "Cr", "Cr", "Cr", "Cr", "Cr", "Cr", "Cr", "Cr", "Cr", "Cr", "Cr", "Cr", "Cr", "Cr", "Cr", "Cr", "Cr", "Cr", "Cr", "Cr", "Cr", "Cr", "Cr", "Cr", "Cr", "Cr", "Cr", "Cr", "Cr", "Cr", "Cr", "Cr", "Cr", "Cr", "Cr", "Cr", "Cr", "Cr"], "cartesian_positions_angstrom": [[2.899, 3.382, -15.296], [0.101, 2.822, -15.299], [2.339, 7.293, -15.3], [-0.46, 6.733, -15.296], [0.662, 8.978, -15.296], [-3.257, 6.172, -15.296], [1.22, 5.058, -15.289], [-1.578, 4.501, -15.29], [4.019, 5.615, -15.29], [1.508, 3.082, -13.388], [-1.295, 2.539, -13.387], [0.938, 7.034, -13.387], [-0.722, 8.68, -13.372], [-1.867, 6.474, -13.372], [0.374, 0.877, -13.368], [-2.962, 4.203, -13.37], [-0.169, 4.775, -13.348], [2.62, 5.344, -13.349], [-2.51, 3.793, -10.721], [2.522, 6.265, -10.729], [0.002, 3.802, -10.727], [0.003, 8.821, -10.715], [-2.513, 6.281, -10.718], [2.532, 3.801, -10.718], [0.011, 1.24, -10.723], [0.005, 6.273, -10.721], [2.524, 5.837, -9.717], [-2.515, 4.23, -9.713], [0.004, 4.231, -9.716], [0.003, 9.259, -9.71], [0.006, 5.84, -9.714], [-2.512, 5.841, -9.713], [2.524, 4.228, -9.71], [0.007, 0.801, -9.716], [3.782, 3.87, -8.901], [1.264, 3.874, -8.904], [-3.77, 6.198, -8.905], [-1.254, 3.87, -8.908], [1.266, 6.199, -8.905], [3.783, 6.199, -8.906], [-3.772, 3.871, -8.906], [-1.254, 6.198, -8.903], [-1.255, 7.552, -8.093], [1.261, 2.518, -8.097], [-1.256, 2.516, -8.097], [1.263, 7.554, -8.096], [3.777, 5.036, -7.913], [1.262, 5.035, -7.912], [-3.773, 5.033, -7.914], [-1.259, 5.034, -7.913], [0.003, 2.517, -7.171], [2.521, 7.551, -7.17], [-2.516, 7.553, -7.166], [0.005, 7.553, -7.168], [5.037, 5.033, -7.066], [0.001, 5.033, -7.064], [-2.517, 5.036, -7.063], [2.52, 5.037, -7.061], [0.003, 3.759, -6.228], [-2.517, 3.762, -6.226], [0.005, 1.272, -6.227], [2.524, 6.309, -6.224], [-2.512, 6.309, -6.223], [0.001, 8.796, -6.226], [2.52, 3.764, -6.224], [0.003, 6.309, -6.226], [-1.256, 3.763, -5.338], [1.264, 1.272, -5.336], [1.259, 8.797, -5.337], [-1.254, 1.274, -5.336], [1.264, 6.308, -5.337], [-1.254, 6.31, -5.336], [-1.256, 8.795, -5.337], [1.259, 3.762, -5.339], [-1.26, 5.037, -4.454], [-3.777, 5.034, -4.453], [3.778, 5.034, -4.455], [1.258, 5.034, -4.453], [1.258, 7.554, -4.443], [1.258, 2.519, -4.444], [-1.258, 2.518, -4.441], [-1.258, 7.552, -4.442], [0.0, 0.0, -3.561], [0.0, 2.518, -3.561], [-2.518, 2.518, -3.561], [-2.518, 5.036, -3.561], [2.518, 2.518, -3.561], [2.518, 5.036, -3.561], [0.0, 5.036, -3.561], [0.0, 7.553, -3.561], [0.0, 1.259, -2.67], [0.0, 3.777, -2.67], [-2.518, 3.777, -2.67], [-2.518, 6.294, -2.67], [2.518, 3.777, -2.67], [2.518, 6.294, -2.67], [0.0, 6.294, -2.67], [0.0, 8.812, -2.67], [-3.777, 3.777, -1.78], [1.259, 1.259, -1.78], [3.777, 6.294, -1.78], [-1.259, 3.777, -1.78], [-1.259, 6.294, -1.78], [3.777, 3.777, -1.78], [1.259, 3.777, -1.78], [1.259, 6.294, -1.78], [-3.777, 5.036, -0.89], [1.259, 2.518, -0.89], [-1.259, 2.518, -0.89], [-1.259, 5.036, -0.89], [-1.259, 7.553, -0.89], [3.777, 5.036, -0.89], [1.259, 5.036, -0.89], [1.259, 7.553, -0.89], [-2.518, 2.518, 0.0], [-2.518, 5.036, 0.0], [0.0, 0.0, 0.0], [0.0, 2.518, 0.0], [0.0, 5.036, 0.0], [0.0, 7.553, 0.0], [2.518, 2.518, 0.0], [2.518, 5.036, 0.0], [-2.518, 3.777, 0.89], [-2.518, 6.294, 0.89], [0.0, 1.259, 0.89], [0.0, 3.777, 0.89], [0.0, 6.294, 0.89], [0.0, 8.812, 0.89], [2.518, 3.777, 0.89], [2.518, 6.294, 0.89], [3.777, 6.294, 1.78], [-1.259, 3.777, 1.78], [-3.777, 3.777, 1.78], [1.259, 1.259, 1.78], [1.259, 3.777, 1.78], [1.259, 6.294, 1.78], [-1.259, 6.294, 1.78], [3.777, 3.777, 1.78], [-1.259, 2.518, 2.67], [-1.259, 5.036, 2.67], [-3.777, 5.036, 2.67], [1.259, 2.518, 2.67], [1.259, 5.036, 2.67], [1.259, 7.553, 2.67], [-1.259, 7.553, 2.67], [3.777, 5.036, 2.67], [0.0, 0.0, 3.561], [0.0, 2.518, 3.561], [-2.518, 2.518, 3.561], [-2.518, 5.036, 3.561], [2.518, 2.518, 3.561], [2.518, 5.036, 3.561], [0.0, 5.036, 3.561], [0.0, 7.553, 3.561], [-2.518, 6.293, 4.444], [2.517, 3.778, 4.444], [2.518, 6.294, 4.444], [-2.516, 3.778, 4.444], [0.0, 1.258, 4.458], [0.001, 8.813, 4.454], [0.0, 3.774, 4.456], [0.0, 6.296, 4.453], [-3.761, 6.297, 5.342], [3.762, 6.298, 5.34], [-1.274, 3.774, 5.34], [1.272, 6.296, 5.339], [1.274, 3.774, 5.339], [-3.761, 3.778, 5.338], [3.763, 3.78, 5.337], [-1.273, 6.297, 5.338], [-3.76, 5.036, 6.228], [-1.273, 2.518, 6.231], [1.274, 2.519, 6.231], [1.276, 5.035, 6.226], [3.76, 5.038, 6.228], [-1.273, 7.556, 6.23], [-1.276, 5.036, 6.226], [1.274, 7.555, 6.23], [0.0, 2.516, 7.066], [-0.0, 10.073, 7.066], [0.0, 5.037, 7.065], [0.001, 7.554, 7.068], [2.516, 2.518, 7.174], [-2.52, 5.036, 7.173], [2.518, 5.036, 7.173], [2.52, 7.554, 7.173], [0.002, 1.261, 7.919], [0.001, 3.777, 7.918], [0.002, 8.813, 7.919], [0.002, 6.295, 7.919], [-2.518, 3.778, 8.1], [2.52, 6.294, 8.101], [2.519, 3.778, 8.1], [-2.517, 6.294, 8.098], [1.164, 8.813, 8.91], [-1.164, 3.776, 8.91], [1.166, 6.296, 8.908], [-1.165, 6.296, 8.906], [1.165, 3.777, 8.911], [-1.162, 1.259, 8.909], [1.166, 1.26, 8.908], [-1.163, 8.813, 8.91], [0.807, 7.554, 9.717], [0.807, 5.037, 9.716], [-4.226, 5.036, 9.717], [-0.806, 2.518, 9.717], [-0.806, 7.553, 9.715], [-0.807, 5.036, 9.718], [4.231, 5.036, 9.719], [0.806, 2.518, 9.719], [1.226, 5.035, 10.728], [1.235, 7.554, 10.725], [-1.231, 2.526, 10.724], [-3.805, 5.04, 10.725], [1.228, 2.523, 10.728], [-1.239, 7.553, 10.722], [-1.232, 5.029, 10.727], [3.804, 5.039, 10.727], [1.145, 8.497, 13.698], [4.494, 5.145, 13.692], [1.698, 4.588, 13.696], [0.584, 2.341, 13.69], [-1.656, 7.933, 13.698], [-2.774, 5.703, 13.691], [-1.101, 4.025, 13.697], [2.817, 6.818, 13.692], [0.022, 6.26, 13.684], [0.299, 4.303, 15.609], [3.097, 4.862, 15.61], [-4.178, 5.421, 15.611], [1.976, 2.622, 15.609], [-2.499, 3.742, 15.61], [-0.82, 2.064, 15.611], [-0.261, 8.217, 15.609], [1.417, 6.54, 15.614], [-1.38, 5.98, 15.614], [1.133, 8.497, 17.634], [0.014, 6.259, 17.634], [-1.104, 4.021, 17.634], [4.49, 5.14, 17.633], [-1.664, 7.938, 17.633], [-2.783, 5.7, 17.634], [2.812, 6.819, 17.634], [1.693, 4.58, 17.633], [0.574, 2.343, 17.633], [-0.268, 8.216, 19.649], [-1.386, 5.978, 19.65], [-2.505, 3.74, 19.649], [3.09, 4.859, 19.649], [1.971, 2.622, 19.649], [-4.184, 5.419, 19.649], [1.411, 6.538, 19.65], [0.292, 4.3, 19.649], [-0.827, 2.062, 19.65], [-1.669, 7.935, 21.664], [-2.785, 5.698, 21.663], [1.129, 8.494, 21.664], [1.691, 4.58, 21.665], [0.569, 2.341, 21.663], [4.488, 5.139, 21.663], [0.011, 6.257, 21.664], [-1.108, 4.019, 21.664], [2.808, 6.816, 21.663]]}, "structure_relaxed_in_r2scan": {"lattice_angstrom": [[5.035, 5.035, 0.0], [-5.035, 5.035, 0.0], [0.187, 1.483, 39.314]], "species": ["Cr", "Cr", "Cr", "Cr", "Cr", "Cr", "Cr", "Cr", "Cr", "Cr", "Cr", "Cr", "Cr", "Cr", "Cr", "Cr", "Cr", "Cr", "H", "H", "H", "H", "H", "H", "H", "H", "C", "C", "C", "C", "C", "C", "C", "C", "C", "C", "C", "C", "C", "C", "C", "C", "C", "C", "C", "C", "C", "C", "C", "C", "C", "C", "C", "C", "C", "C", "C", "C", "C", "C", "C", "C", "C", "C", "C", "C", "C", "C", "C", "C", "C", "C", "C", "C", "C", "C", "C", "C", "C", "C", "C", "C", "C", "C", "C", "C", "C", "C", "C", "C", "C", "C", "C", "C", "C", "C", "C", "C", "C", "C", "C", "C", "C", "C", "C", "C", "C", "C", "C", "C", "C", "C", "C", "C", "C", "C", "C", "C", "C", "C", "C", "C", "C", "C", "C", "C", "C", "C", "C", "C", "C", "C", "C", "C", "C", "C", "C", "C", "C", "C", "C", "C", "C", "C", "C", "C", "C", "C", "C", "C", "C", "C", "C", "C", "C", "C", "C", "C", "C", "C", "C", "C", "C", "C", "C", "C", "C", "C", "C", "C", "C", "C", "C", "C", "C", "C", "C", "C", "C", "C", "C", "C", "C", "C", "C", "C", "C", "C", "C", "C", "C", "C", "C", "C", "C", "C", "C", "C", "C", "C", "C", "C", "C", "C", "C", "C", "C", "C", "C", "C", "H", "H", "H", "H", "H", "H", "H", "H", "Cr", "Cr", "Cr", "Cr", "Cr", "Cr", "Cr", "Cr", "Cr", "Cr", "Cr", "Cr", "Cr", "Cr", "Cr", "Cr", "Cr", "Cr", "Cr", "Cr", "Cr", "Cr", "Cr", "Cr", "Cr", "Cr", "Cr", "Cr", "Cr", "Cr", "Cr", "Cr", "Cr", "Cr", "Cr", "Cr", "Cr", "Cr", "Cr", "Cr", "Cr", "Cr", "Cr", "Cr", "Cr"], "cartesian_positions_angstrom": [[2.904, 3.379, -15.618], [0.107, 2.818, -15.618], [2.344, 7.293, -15.618], [-0.453, 6.732, -15.618], [0.666, 8.975, -15.619], [-3.25, 6.172, -15.619], [1.225, 5.056, -15.622], [-1.572, 4.498, -15.621], [4.023, 5.614, -15.621], [1.51, 3.101, -13.708], [-1.291, 2.538, -13.71], [0.944, 7.011, -13.708], [-0.725, 8.698, -13.698], [-1.856, 6.449, -13.698], [0.384, 0.857, -13.691], [-2.964, 4.22, -13.692], [-0.17, 4.776, -13.69], [2.625, 5.337, -13.69], [-2.519, 3.799, -10.728], [2.517, 6.274, -10.731], [-0.001, 3.8, -10.729], [-0.001, 8.836, -10.728], [-2.517, 6.271, -10.73], [2.516, 3.803, -10.73], [0.0, 1.238, -10.729], [0.001, 6.272, -10.73], [2.517, 5.848, -9.721], [-2.519, 4.227, -9.718], [-0.002, 4.227, -9.72], [-0.001, 9.263, -9.719], [0.001, 5.846, -9.721], [-2.518, 5.845, -9.72], [2.515, 4.228, -9.721], [-0.0, 0.811, -9.72], [3.774, 3.869, -8.912], [1.258, 3.868, -8.912], [-3.777, 6.203, -8.912], [-1.26, 3.867, -8.911], [1.258, 6.205, -8.912], [3.777, 6.204, -8.913], [-3.778, 3.867, -8.911], [-1.259, 6.203, -8.913], [-1.261, 7.554, -8.107], [1.256, 2.517, -8.105], [-1.261, 2.517, -8.105], [1.258, 7.553, -8.104], [3.776, 5.037, -7.92], [1.257, 5.036, -7.921], [-3.778, 5.035, -7.919], [-1.259, 5.036, -7.92], [-0.002, 2.518, -7.178], [2.516, 7.552, -7.179], [-2.52, 7.553, -7.178], [-0.003, 7.554, -7.178], [5.034, 5.036, -7.069], [-0.0, 5.035, -7.069], [-2.518, 5.035, -7.069], [2.516, 5.037, -7.07], [-0.002, 3.761, -6.231], [-2.519, 3.761, -6.231], [0.0, 1.273, -6.23], [2.518, 6.31, -6.231], [-2.518, 6.309, -6.23], [-0.002, 8.798, -6.23], [2.515, 3.763, -6.23], [0.001, 6.309, -6.231], [-1.26, 3.762, -5.34], [1.259, 1.273, -5.34], [1.258, 8.797, -5.34], [-1.26, 1.273, -5.34], [1.26, 6.308, -5.34], [-1.259, 6.308, -5.34], [-1.261, 8.798, -5.34], [1.256, 3.761, -5.339], [-1.259, 5.035, -4.455], [-3.777, 5.035, -4.456], [3.778, 5.035, -4.455], [1.258, 5.035, -4.456], [1.259, 7.553, -4.445], [1.259, 2.516, -4.445], [-1.259, 2.517, -4.446], [-1.259, 7.553, -4.446], [0.0, 0.0, -3.561], [0.0, 2.518, -3.561], [-2.518, 2.518, -3.561], [-2.518, 5.036, -3.561], [2.518, 2.518, -3.561], [2.518, 5.036, -3.561], [0.0, 5.036, -3.561], [0.0, 7.553, -3.561], [0.0, 1.259, -2.67], [0.0, 3.777, -2.67], [-2.518, 3.777, -2.67], [-2.518, 6.294, -2.67], [2.518, 3.777, -2.67], [2.518, 6.294, -2.67], [0.0, 6.294, -2.67], [0.0, 8.812, -2.67], [-3.777, 3.777, -1.78], [1.259, 1.259, -1.78], [3.777, 6.294, -1.78], [-1.259, 3.777, -1.78], [-1.259, 6.294, -1.78], [3.777, 3.777, -1.78], [1.259, 3.777, -1.78], [1.259, 6.294, -1.78], [-3.777, 5.036, -0.89], [1.259, 2.518, -0.89], [-1.259, 2.518, -0.89], [-1.259, 5.036, -0.89], [-1.259, 7.553, -0.89], [3.777, 5.036, -0.89], [1.259, 5.036, -0.89], [1.259, 7.553, -0.89], [-2.518, 2.518, 0.0], [-2.518, 5.036, 0.0], [0.0, 0.0, 0.0], [0.0, 2.518, 0.0], [0.0, 5.036, 0.0], [0.0, 7.553, 0.0], [2.518, 2.518, 0.0], [2.518, 5.036, 0.0], [-2.518, 3.777, 0.89], [-2.518, 6.294, 0.89], [0.0, 1.259, 0.89], [0.0, 3.777, 0.89], [0.0, 6.294, 0.89], [0.0, 8.812, 0.89], [2.518, 3.777, 0.89], [2.518, 6.294, 0.89], [3.777, 6.294, 1.78], [-1.259, 3.777, 1.78], [-3.777, 3.777, 1.78], [1.259, 1.259, 1.78], [1.259, 3.777, 1.78], [1.259, 6.294, 1.78], [-1.259, 6.294, 1.78], [3.777, 3.777, 1.78], [-1.259, 2.518, 2.67], [-1.259, 5.036, 2.67], [-3.777, 5.036, 2.67], [1.259, 2.518, 2.67], [1.259, 5.036, 2.67], [1.259, 7.553, 2.67], [-1.259, 7.553, 2.67], [3.777, 5.036, 2.67], [0.0, 0.0, 3.561], [0.0, 2.518, 3.561], [-2.518, 2.518, 3.561], [-2.518, 5.036, 3.561], [2.518, 2.518, 3.561], [2.518, 5.036, 3.561], [0.0, 5.036, 3.561], [0.0, 7.553, 3.561], [-2.518, 6.295, 4.444], [2.518, 3.776, 4.445], [2.518, 6.295, 4.444], [-2.517, 3.776, 4.445], [0.0, 1.258, 4.456], [0.001, 8.812, 4.456], [-0.0, 3.777, 4.456], [0.0, 6.294, 4.455], [-3.761, 6.293, 5.34], [3.762, 6.294, 5.339], [-1.273, 3.777, 5.341], [1.274, 6.293, 5.339], [1.274, 3.777, 5.34], [-3.761, 3.777, 5.34], [3.762, 3.777, 5.34], [-1.273, 6.294, 5.339], [-3.762, 5.036, 6.231], [-1.275, 2.517, 6.228], [1.275, 2.517, 6.228], [1.273, 5.036, 6.23], [3.762, 5.036, 6.23], [-1.275, 7.553, 6.229], [-1.274, 5.036, 6.231], [1.274, 7.552, 6.229], [-0.0, 2.517, 7.064], [-0.0, 10.07, 7.067], [-0.0, 5.036, 7.068], [-0.0, 7.552, 7.066], [2.518, 2.517, 7.176], [-2.518, 5.036, 7.177], [2.517, 5.036, 7.177], [2.518, 7.553, 7.176], [-0.0, 1.259, 7.917], [-0.001, 3.776, 7.917], [-0.0, 8.811, 7.917], [-0.001, 6.294, 7.919], [-2.519, 3.776, 8.103], [2.517, 6.295, 8.104], [2.518, 3.776, 8.103], [-2.518, 6.295, 8.104], [1.168, 8.81, 8.91], [-1.169, 3.776, 8.91], [1.168, 6.295, 8.911], [-1.17, 6.295, 8.911], [1.167, 3.776, 8.91], [-1.168, 1.259, 8.909], [1.168, 1.26, 8.909], [-1.168, 8.81, 8.91], [0.808, 7.553, 9.719], [0.808, 5.035, 9.717], [-4.226, 5.035, 9.714], [-0.81, 2.518, 9.718], [-0.81, 7.553, 9.719], [-0.81, 5.035, 9.716], [4.227, 5.035, 9.715], [0.808, 2.517, 9.72], [1.231, 5.036, 10.729], [1.233, 7.552, 10.73], [-1.233, 2.52, 10.728], [-3.802, 5.036, 10.725], [1.234, 2.52, 10.73], [-1.234, 7.552, 10.73], [-1.233, 5.034, 10.728], [3.801, 5.036, 10.725], [1.138, 8.497, 13.738], [4.492, 5.139, 13.736], [1.696, 4.582, 13.737], [0.579, 2.344, 13.735], [-1.661, 7.937, 13.737], [-2.78, 5.699, 13.738], [-1.103, 4.021, 13.738], [2.815, 6.82, 13.738], [0.018, 6.259, 13.737], [0.296, 4.301, 15.659], [3.094, 4.86, 15.658], [-4.18, 5.42, 15.658], [1.974, 2.622, 15.658], [-2.501, 3.741, 15.659], [-0.822, 2.063, 15.659], [-0.264, 8.217, 15.659], [1.415, 6.539, 15.659], [-1.382, 5.979, 15.659], [1.134, 8.497, 17.676], [0.016, 6.259, 17.676], [-1.103, 4.021, 17.676], [4.492, 5.14, 17.676], [-1.663, 7.938, 17.675], [-2.782, 5.7, 17.675], [2.813, 6.818, 17.675], [1.694, 4.58, 17.676], [0.575, 2.342, 17.675], [-0.265, 8.217, 19.677], [-1.384, 5.979, 19.677], [-2.503, 3.741, 19.676], [3.092, 4.86, 19.677], [1.973, 2.622, 19.677], [-4.182, 5.42, 19.677], [1.413, 6.538, 19.677], [0.294, 4.301, 19.677], [-0.824, 2.062, 19.677], [-1.665, 7.938, 21.678], [-2.783, 5.699, 21.678], [1.133, 8.497, 21.677], [1.693, 4.58, 21.677], [0.573, 2.343, 21.678], [4.491, 5.139, 21.678], [0.014, 6.258, 21.678], [-1.105, 4.021, 21.677], [2.812, 6.818, 21.678]]}}, {"contact_face": "(211)", "contact_strains_percent": [2.8, -5.6], "area_angstrom2": 38.0, "formula": "C132H12Cr44", "electron_barrier_eV": 4.36, "hole_barrier_eV": 0.94, "interface_energy_J_per_m2": 3.85, "k_mesh": [6, 4, 1], "largest_force_eV_per_angstrom": 0.168, "relaxation_settled": true, "thickest_mixed_layer_angstrom": 0.0, "contact_atoms": 44, "contact_atoms_over_3.6_angstrom_from_the_semiconductors": 38, "structure_from_the_learned_potential": {"lattice_angstrom": [[5.035, 0.0, 0.0], [0.0, 7.553, 0.0], [-1.032, 3.081, 36.328]], "species": ["Cr", "Cr", "Cr", "Cr", "Cr", "Cr", "Cr", "Cr", "Cr", "Cr", "Cr", "Cr", "H", "H", "H", "H", "H", "H", "C", "C", "C", "C", "C", "C", "C", "C", "C", "C", "C", "C", "C", "C", "C", "C", "C", "C", "C", "C", "C", "C", "C", "C", "C", "C", "C", "C", "C", "C", "C", "C", "C", "C", "C", "C", "C", "C", "C", "C", "C", "C", "C", "C", "C", "C", "C", "C", "C", "C", "C", "C", "C", "C", "C", "C", "C", "C", "C", "C", "C", "C", "C", "C", "C", "C", "C", "C", "C", "C", "C", "C", "C", "C", "C", "C", "C", "C", "C", "C", "C", "C", "C", "C", "C", "C", "C", "C", "C", "C", "C", "C", "C", "C", "C", "C", "C", "C", "C", "C", "C", "C", "C", "C", "C", "C", "C", "C", "C", "C", "C", "C", "C", "C", "C", "C", "C", "C", "C", "C", "C", "C", "C", "C", "C", "C", "C", "C", "C", "C", "C", "C", "H", "H", "H", "H", "H", "H", "Cr", "Cr", "Cr", "Cr", "Cr", "Cr", "Cr", "Cr", "Cr", "Cr", "Cr", "Cr", "Cr", "Cr", "Cr", "Cr", "Cr", "Cr", "Cr", "Cr", "Cr", "Cr", "Cr", "Cr", "Cr", "Cr", "Cr", "Cr", "Cr", "Cr", "Cr", "Cr"], "cartesian_positions_angstrom": [[3.169, 3.179, -14.214], [3.168, 6.953, -14.212], [0.652, 6.953, -14.205], [0.652, 3.179, -14.206], [4.793, 1.289, -13.028], [2.28, 1.288, -13.024], [4.79, 5.066, -13.01], [2.275, 5.067, -13.002], [1.476, 3.167, -12.014], [1.475, 6.969, -12.01], [3.972, 3.167, -12.014], [3.974, 6.969, -12.01], [1.242, 1.242, -9.844], [1.254, 6.27, -9.833], [1.253, 3.786, -9.827], [3.76, 6.278, -9.827], [3.796, 1.261, -9.839], [3.757, 3.78, -9.824], [0.811, 1.247, -8.837], [0.8, 6.291, -8.827], [4.23, 1.254, -8.834], [4.223, 6.293, -8.822], [0.803, 3.77, -8.819], [4.226, 3.766, -8.823], [1.168, -0.007, -8.022], [1.169, 5.034, -8.021], [3.869, 2.507, -8.018], [3.867, 5.028, -8.02], [3.872, -0.0, -8.018], [1.163, 2.508, -8.021], [2.519, 5.031, -7.203], [2.519, -0.004, -7.21], [2.515, 2.51, -7.211], [5.036, 5.036, -7.03], [0.002, -0.003, -7.031], [5.036, 2.515, -7.028], [2.514, 3.768, -6.283], [2.518, 6.295, -6.278], [2.52, 1.254, -6.283], [5.036, 6.294, -6.176], [5.034, 3.773, -6.178], [0.002, 1.254, -6.18], [3.76, 3.773, -5.341], [1.271, 3.772, -5.34], [3.765, 1.255, -5.343], [3.764, 6.29, -5.338], [1.275, 1.256, -5.343], [1.273, 6.291, -5.335], [3.763, 5.032, -4.45], [1.272, 5.03, -4.449], [1.273, 7.552, -4.449], [3.762, 2.513, -4.448], [3.762, -0.003, -4.453], [1.274, 2.512, -4.451], [2.518, 0.0, -3.561], [2.518, 2.518, -3.561], [2.518, 5.036, -3.561], [0.0, 0.0, -3.561], [0.0, 2.518, -3.561], [0.0, 5.036, -3.561], [2.518, 1.259, -2.67], [2.518, 3.777, -2.67], [2.518, 6.294, -2.67], [0.0, 1.259, -2.67], [0.0, 3.777, -2.67], [5.036, 6.294, -2.67], [3.777, 6.294, -1.78], [3.777, 1.259, -1.78], [3.777, 3.777, -1.78], [1.259, 6.294, -1.78], [1.259, 1.259, -1.78], [1.259, 3.777, -1.78], [3.777, 7.553, -0.89], [3.777, 2.518, -0.89], [3.777, 5.036, -0.89], [1.259, 7.553, -0.89], [1.259, 2.518, -0.89], [1.259, 5.036, -0.89], [0.0, 5.036, 0.0], [0.0, 0.0, 0.0], [0.0, 2.518, 0.0], [2.518, 5.036, 0.0], [2.518, 0.0, 0.0], [2.518, 2.518, 0.0], [0.0, 6.294, 0.89], [0.0, 1.259, 0.89], [0.0, 3.777, 0.89], [2.518, 6.294, 0.89], [2.518, 1.259, 0.89], [2.518, 3.777, 0.89], [1.259, 3.777, 1.78], [1.259, 6.294, 1.78], [1.259, 1.259, 1.78], [3.777, 3.777, 1.78], [3.777, 6.294, 1.78], [3.777, 1.259, 1.78], [1.259, 5.036, 2.67], [1.259, 7.553, 2.67], [1.259, 2.518, 2.67], [3.777, 5.036, 2.67], [3.777, 7.553, 2.67], [3.777, 2.518, 2.67], [2.518, 2.518, 3.561], [2.518, 5.036, 3.561], [2.518, 0.0, 3.561], [5.036, 2.518, 3.561], [5.036, 5.036, 3.561], [5.036, 0.0, 3.561], [2.523, 1.259, 4.443], [2.52, 3.776, 4.443], [2.513, 6.295, 4.444], [5.043, 3.776, 4.454], [5.037, 1.259, 4.454], [5.034, 6.294, 4.455], [3.767, 3.778, 5.334], [1.278, 3.78, 5.339], [3.766, 1.261, 5.34], [1.277, 1.26, 5.334], [1.27, 6.293, 5.34], [3.76, 6.296, 5.338], [3.761, 2.521, 6.227], [3.758, 5.036, 6.228], [1.279, 2.518, 6.222], [3.759, 7.554, 6.23], [1.276, 0.002, 6.223], [1.272, 5.036, 6.23], [5.04, 2.519, 7.06], [5.033, 5.034, 7.065], [5.037, -0.0, 7.061], [2.517, 2.518, 7.171], [2.514, 7.561, 7.17], [2.515, 5.036, 7.176], [5.033, 6.295, 7.912], [5.034, 1.261, 7.913], [-0.006, 3.775, 7.915], [2.514, 6.3, 8.096], [2.515, 1.262, 8.102], [2.509, 3.774, 8.101], [1.162, 1.255, 8.907], [1.162, 6.298, 8.905], [3.867, 6.295, 8.904], [1.155, 3.783, 8.91], [3.869, 1.264, 8.907], [3.866, 3.78, 8.906], [0.801, 2.517, 9.706], [4.222, 2.524, 9.713], [4.22, 0.001, 9.709], [0.802, 5.044, 9.716], [0.798, 7.551, 9.715], [4.221, 5.039, 9.713], [1.275, 2.515, 10.708], [3.754, 2.524, 10.717], [3.783, 0.015, 10.718], [3.787, 5.026, 10.724], [1.238, 0.012, 10.721], [1.246, 5.036, 10.722], [3.676, 6.259, 12.875], [1.194, 6.261, 12.896], [3.652, 2.485, 12.899], [1.2, 2.483, 12.908], [2.87, 4.369, 13.896], [2.869, 0.598, 13.896], [0.357, 4.365, 13.906], [0.356, 0.602, 13.906], [4.493, 6.259, 15.081], [4.5, 2.483, 15.094], [1.98, 6.259, 15.093], [1.984, 2.483, 15.117], [1.189, 0.593, 16.254], [1.19, 4.373, 16.253], [3.707, 0.592, 16.253], [3.708, 4.373, 16.253], [0.357, 6.259, 17.442], [0.356, 2.482, 17.446], [2.876, 6.259, 17.441], [2.875, 2.482, 17.442], [4.575, 4.371, 18.607], [4.575, 0.594, 18.608], [2.058, 4.371, 18.606], [2.057, 0.594, 18.608], [3.758, 2.481, 19.77], [3.758, 6.26, 19.769], [1.24, 2.481, 19.77], [1.24, 6.26, 19.77], [2.924, 0.594, 20.965], [2.926, 4.371, 20.958], [0.407, 0.594, 20.965], [0.408, 4.371, 20.957]]}, "structure_relaxed_in_r2scan": {"lattice_angstrom": [[5.035, 0.0, 0.0], [0.0, 7.553, 0.0], [-0.888, 3.061, 36.852]], "species": ["Cr", "Cr", "Cr", "Cr", "Cr", "Cr", "Cr", "Cr", "Cr", "Cr", "Cr", "Cr", "H", "H", "H", "H", "H", "H", "C", "C", "C", "C", "C", "C", "C", "C", "C", "C", "C", "C", "C", "C", "C", "C", "C", "C", "C", "C", "C", "C", "C", "C", "C", "C", "C", "C", "C", "C", "C", "C", "C", "C", "C", "C", "C", "C", "C", "C", "C", "C", "C", "C", "C", "C", "C", "C", "C", "C", "C", "C", "C", "C", "C", "C", "C", "C", "C", "C", "C", "C", "C", "C", "C", "C", "C", "C", "C", "C", "C", "C", "C", "C", "C", "C", "C", "C", "C", "C", "C", "C", "C", "C", "C", "C", "C", "C", "C", "C", "C", "C", "C", "C", "C", "C", "C", "C", "C", "C", "C", "C", "C", "C", "C", "C", "C", "C", "C", "C", "C", "C", "C", "C", "C", "C", "C", "C", "C", "C", "C", "C", "C", "C", "C", "C", "C", "C", "C", "C", "C", "C", "H", "H", "H", "H", "H", "H", "Cr", "Cr", "Cr", "Cr", "Cr", "Cr", "Cr", "Cr", "Cr", "Cr", "Cr", "Cr", "Cr", "Cr", "Cr", "Cr", "Cr", "Cr", "Cr", "Cr", "Cr", "Cr", "Cr", "Cr", "Cr", "Cr", "Cr", "Cr", "Cr", "Cr", "Cr", "Cr"], "cartesian_positions_angstrom": [[3.042, 3.196, -14.479], [3.042, 6.974, -14.479], [0.526, 6.974, -14.478], [0.526, 3.196, -14.478], [4.647, 1.308, -13.313], [2.126, 1.308, -13.304], [4.643, 5.085, -13.32], [2.123, 5.085, -13.31], [1.281, 3.202, -12.326], [1.281, 6.968, -12.326], [3.788, 3.2, -12.332], [3.787, 6.969, -12.332], [1.231, 1.26, -9.839], [1.241, 6.286, -9.841], [1.242, 3.784, -9.84], [3.797, 6.284, -9.842], [3.804, 1.26, -9.844], [3.795, 3.786, -9.84], [0.807, 1.258, -8.828], [0.811, 6.294, -8.826], [4.224, 1.258, -8.831], [4.228, 6.293, -8.829], [0.81, 3.774, -8.826], [4.228, 3.775, -8.827], [1.169, 0.0, -8.02], [1.172, 5.034, -8.021], [3.867, 2.516, -8.022], [3.865, 5.035, -8.023], [3.867, -0.001, -8.024], [1.171, 2.516, -8.021], [2.519, 5.035, -7.214], [2.52, 0.001, -7.214], [2.52, 2.517, -7.212], [5.036, 5.031, -7.03], [-0.001, -0.005, -7.028], [5.036, 2.515, -7.028], [2.518, 3.777, -6.286], [2.519, 6.294, -6.287], [2.517, 1.258, -6.284], [5.034, 6.29, -6.178], [5.036, 3.773, -6.178], [-0.001, 1.255, -6.178], [3.764, 3.776, -5.34], [1.273, 3.776, -5.34], [3.763, 1.259, -5.34], [3.762, 6.292, -5.339], [1.271, 1.257, -5.34], [1.272, 6.292, -5.342], [3.763, 5.034, -4.448], [1.273, 5.035, -4.449], [1.272, 7.55, -4.451], [3.763, 2.517, -4.45], [3.763, -0.001, -4.45], [1.272, 2.516, -4.45], [2.518, 0.0, -3.561], [2.518, 2.518, -3.561], [2.518, 5.036, -3.561], [0.0, 0.0, -3.561], [0.0, 2.518, -3.561], [0.0, 5.036, -3.561], [2.518, 1.259, -2.67], [2.518, 3.777, -2.67], [2.518, 6.294, -2.67], [0.0, 1.259, -2.67], [0.0, 3.777, -2.67], [5.036, 6.294, -2.67], [3.777, 6.294, -1.78], [3.777, 1.259, -1.78], [3.777, 3.777, -1.78], [1.259, 6.294, -1.78], [1.259, 1.259, -1.78], [1.259, 3.777, -1.78], [3.777, 7.553, -0.89], [3.777, 2.518, -0.89], [3.777, 5.036, -0.89], [1.259, 7.553, -0.89], [1.259, 2.518, -0.89], [1.259, 5.036, -0.89], [0.0, 5.036, 0.0], [0.0, 0.0, 0.0], [0.0, 2.518, 0.0], [2.518, 5.036, 0.0], [2.518, 0.0, 0.0], [2.518, 2.518, 0.0], [0.0, 6.294, 0.89], [0.0, 1.259, 0.89], [0.0, 3.777, 0.89], [2.518, 6.294, 0.89], [2.518, 1.259, 0.89], [2.518, 3.777, 0.89], [1.259, 3.777, 1.78], [1.259, 6.294, 1.78], [1.259, 1.259, 1.78], [3.777, 3.777, 1.78], [3.777, 6.294, 1.78], [3.777, 1.259, 1.78], [1.259, 5.036, 2.67], [1.259, 7.553, 2.67], [1.259, 2.518, 2.67], [3.777, 5.036, 2.67], [3.777, 7.553, 2.67], [3.777, 2.518, 2.67], [2.518, 2.518, 3.561], [2.518, 5.036, 3.561], [2.518, 0.0, 3.561], [5.036, 2.518, 3.561], [5.036, 5.036, 3.561], [5.036, 0.0, 3.561], [2.518, 1.259, 4.447], [2.516, 3.776, 4.447], [2.516, 6.294, 4.447], [5.034, 3.777, 4.455], [5.036, 1.259, 4.454], [5.036, 6.294, 4.456], [3.761, 3.775, 5.341], [1.271, 3.777, 5.341], [3.763, 1.261, 5.339], [1.273, 1.258, 5.34], [1.273, 6.295, 5.343], [3.762, 6.296, 5.34], [3.766, 2.518, 6.232], [3.76, 5.035, 6.228], [1.279, 2.517, 6.228], [3.762, 7.556, 6.228], [1.273, 0.001, 6.231], [1.271, 5.035, 6.23], [5.041, 2.519, 7.067], [5.032, 5.037, 7.066], [5.034, 0.002, 7.065], [2.521, 2.515, 7.179], [2.518, 7.555, 7.176], [2.516, 5.032, 7.175], [5.034, 6.296, 7.914], [5.039, 1.26, 7.918], [0.002, 3.777, 7.917], [2.516, 6.294, 8.101], [2.52, 1.257, 8.108], [2.517, 3.774, 8.106], [1.173, 1.256, 8.912], [1.166, 6.295, 8.91], [3.866, 6.292, 8.91], [1.17, 3.778, 8.912], [3.868, 1.257, 8.911], [3.866, 3.774, 8.91], [0.811, 2.516, 9.712], [4.231, 2.516, 9.714], [4.228, -0.003, 9.716], [0.81, 5.037, 9.718], [0.81, 7.552, 9.72], [4.227, 5.034, 9.715], [1.248, 2.517, 10.725], [3.791, 2.517, 10.727], [3.802, 0.007, 10.728], [3.801, 5.025, 10.728], [1.235, 0.011, 10.732], [1.235, 5.025, 10.731], [3.753, 6.257, 13.153], [1.252, 6.256, 13.159], [3.747, 2.481, 13.147], [1.248, 2.482, 13.153], [2.912, 4.368, 14.132], [2.912, 0.594, 14.132], [0.391, 4.368, 14.141], [0.391, 0.594, 14.141], [4.51, 6.258, 15.302], [4.511, 2.481, 15.302], [1.994, 6.258, 15.306], [1.995, 2.481, 15.306], [1.198, 0.593, 16.482], [1.197, 4.369, 16.482], [3.714, 0.593, 16.484], [3.714, 4.369, 16.484], [0.381, 6.258, 17.684], [0.381, 2.481, 17.682], [2.898, 6.258, 17.683], [2.898, 2.481, 17.682], [4.591, 4.369, 18.837], [4.592, 0.593, 18.837], [2.074, 4.37, 18.837], [2.074, 0.593, 18.837], [3.766, 2.482, 19.992], [3.765, 6.258, 19.992], [1.249, 2.481, 19.993], [1.249, 6.258, 19.992], [2.952, 0.593, 21.192], [2.951, 4.37, 21.194], [0.434, 0.593, 21.189], [0.434, 4.37, 21.192]]}}], "notes_on_the_results": {"notes": ["at hole barriers under 0.59 eV the Fermi level is inside r²SCAN's own valence band, whose holes may hold the barrier up"]}, "run_times": ["structure search with the learned potential PET-MAD, 2 runs (188 to 263 atoms): 1,306 to 2,082 s each on 16 vCPUs (AMD EPYC).", "r²SCAN relaxation in our DFT code, 2 runs (188 to 263 atoms): 611 to 752 s each on 16 vCPUs (Intel Xeon).", "r²SCAN single point in our DFT code, 2 runs (188 to 263 atoms): 976 to 2,774 s each on 16 vCPUs (Intel Xeon)."]}